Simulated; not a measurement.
{"formula": "CsRbMoSe4", "space_group": "P2_1/m", "property": "electric field gradients and quadrupole couplings", "method": {"name": "r²SCAN+rVV10", "program": "dft", "known_error": "In our tests on 74 crystals, 83 quadrupole couplings of various elements lay typically 10% from the measured ones, and within 25% four times in five, though small ones can be far off."}, "notes": ["The gradients are for atoms at rest. Vzz is the tensor's principal value of largest size. A coupling is the size of eQVzz/h, for the isotope's tabulated quadrupole moment Q (Stone, IAEA, INDC(NDS)-0833, 2021). A site's number counts its element's sites in the structure's order.", "The remaining notes are on the crystal's structure and ground state.", "The gap in r²SCAN+rVV10 is typically 20 to 30% too narrow, by our tests."], "caution": "Some of these results are doubtful; see the notes after them.", "values": {"sites": {"Cs": {"Vzz_1e21_V_per_m2": -2.35, "asymmetry": 0.82, "isotope": "133Cs", "quadrupole_coupling_size_MHz": 0.195, "highest_NQR_line_MHz": 0.039}, "Rb": {"Vzz_1e21_V_per_m2": 2.5, "asymmetry": 0.74, "Vzz_axis": "along b (towards a neighbouring Se)", "isotope": "87Rb", "quadrupole_coupling_size_MHz": 8.06, "highest_NQR_line_MHz": 4.38}, "Mo": {"Vzz_1e21_V_per_m2": -0.99, "asymmetry": 0.92, "isotope": "95Mo", "quadrupole_coupling_size_MHz": 0.524, "highest_NQR_line_MHz": 0.141}, "Se1": {"Vzz_1e21_V_per_m2": 5.57, "asymmetry": 0.34}, "Se2": {"Vzz_1e21_V_per_m2": 4.51, "asymmetry": 0.57}, "Se3": {"Vzz_1e21_V_per_m2": 2.48, "asymmetry": 0.58}}}, "structure": {"cell": {"a": 6.867, "b": 7.275, "c": 10.155, "beta": 108.59}, "sites": [["Cs", "2e", 0.2588, 0.25, 0.3872], ["Rb", "2e", 0.6908, 0.25, 0.9848], ["Mo", "2e", 0.117, 0.25, 0.773], ["Se", "2e", 0.1979, 0.25, 0.0143], ["Se", "2e", 0.7646, 0.25, 0.6668], ["Se", "4f", 0.2578, 0.5062, 0.7044]], "relaxed_in": "r²SCAN+rVV10", "starting_structure": "a calculated one from the Alexandria database"}, "ground_state": {"method": "r²SCAN+rVV10", "program": "dft", "energy_above_hull_meV_per_atom": 3, "magnetic_order": "none"}, "notes_on_the_results": {"notes": ["Where the asymmetry is near 1, Vzz's sign and axis say little."]}, "run_times": {"this_property": ["r²SCAN+rVV10 single point with electric field gradients (14 atoms, 90 k-points): 25 s on 16 vCPUs (Intel Xeon)."]}}